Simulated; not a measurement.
{"series": "On surfaces of ZrF₄, HCOOH hands one HCOO to a metal atom, and leaves with one of the surface's halogen atoms", "what_changes": "the face or the site", "about": "These values are gathered from the members' own records, and the series may have further members that aren't given here. A pair of members is compared in the methods that have both. The methods disagree on it if two put it in opposite orders, each by more than any stated margin, and it's otherwise too close to tell if one is within that margin. Signs are counted likewise. A percentage is null where the mean size is within the margin. Agreement between methods doesn't show that they're right.", "quantities": [{"quantity": "the adsorption energy, in eV", "methods_and_checks": ["A model of a step in thermal atomic layer etching. Materials and reagents are varied systematically, so this pair needn't be a known or workable etch. A star marks what is bound to the surface. Each gas is the one written molecule, though some would condense or form dimers, as those of Al and Ga do strongly. Plane-wave PAW DFT on slabs in the DFT code, with no zero-point terms. A learned potential proposed the structures, r²SCAN+rVV10 converged them, and any other method is a single point on those. This sort missed our check against the temperatures at which chlorosilanes begin to exchange Cl for F on fluoride powders, which tests only an order. Over 14 cases, the path's highest point over the free reagent in r²SCAN+rVV10 put 16 of 22 like pairs (73%) in the measured order, where the mark was 75% and chance gives 50%. No other reagent or sort of surface was tested. Si(CH₃)₄, which doesn't react, lay above SiCl₄ on 5 of the 5 fluorides that have both values, where the mark was 5 of 6. No single step's measured barrier was found. RPBE has no dispersion term, so can put a state that dispersion binds, as it does a large adsorbed molecule, far too high. The methods' agreement is therefore also counted without it. A search with twice the effort and another seed led DFT to a highest saddle or a product over 0.1 eV lower in 8 of 28 repeated cases (by up to 1.19 eV), and to another sort of outcome in 3. On bare oxides alone, it found a lower one in 4 of 7. "], "members": [{"member": "β-ZrF₄(-111)", "note": "F* + HCOOH → HCOO* + HF. Its own record lists a doubt.", "r²SCAN+rVV10": -1.28, "HSE06-D3(BJ)": -1.14, "rev-vdW-DF2": -1.03, "RPBE": -0.2, "ωB97M-V": -1.27}, {"member": "β-ZrF₄(100)", "note": "F* + HCOOH → HCOO* + HF. Its own record lists a doubt.", "r²SCAN+rVV10": -1.58, "HSE06-D3(BJ)": -1.44, "rev-vdW-DF2": -1.32, "RPBE": -0.53, "ωB97M-V": -1.58}], "agreement": {"margin": 0.03, "all methods but RPBE": {"on_each_member's_sign": {"agree": 2, "disagree": 0}, "on_each_pair's_order": {"agree": 1, "disagree": 0}}, "all methods": {"on_each_member's_sign": {"agree": 2, "disagree": 0}, "on_each_pair's_order": {"agree": 1, "disagree": 0}}, "HSE06-D3(BJ) against r²SCAN+rVV10": {"on_each_member's_sign": {"agree": 2, "disagree": 0}, "on_each_pair's_order": {"agree": 1, "disagree": 0}, "mean_difference": 0.14, "mean_absolute_difference_as_percent_of_the_mean_size": 9.8, "mean_absolute_difference_in_changes_between_members_as_percent_of_their_mean_size": 0.0}, "rev-vdW-DF2 against r²SCAN+rVV10": {"on_each_member's_sign": {"agree": 2, "disagree": 0}, "on_each_pair's_order": {"agree": 1, "disagree": 0}, "mean_difference": 0.255, "mean_absolute_difference_as_percent_of_the_mean_size": 17.8, "mean_absolute_difference_in_changes_between_members_as_percent_of_their_mean_size": 3.3}, "ωB97M-V against r²SCAN+rVV10": {"on_each_member's_sign": {"agree": 2, "disagree": 0}, "on_each_pair's_order": {"agree": 1, "disagree": 0}, "mean_difference": 0.005, "mean_absolute_difference_as_percent_of_the_mean_size": 0.3, "mean_absolute_difference_in_changes_between_members_as_percent_of_their_mean_size": 3.3}, "RPBE against r²SCAN+rVV10": {"on_each_member's_sign": {"agree": 2, "disagree": 0}, "on_each_pair's_order": {"agree": 1, "disagree": 0}, "mean_difference": 1.06, "mean_absolute_difference_as_percent_of_the_mean_size": 74.5, "mean_absolute_difference_in_changes_between_members_as_percent_of_their_mean_size": 10.0}}}, {"quantity": "the reaction energy, in eV", "methods_and_checks": ["A model of a step in thermal atomic layer etching. Materials and reagents are varied systematically, so this pair needn't be a known or workable etch. A star marks what is bound to the surface. Each gas is the one written molecule, though some would condense or form dimers, as those of Al and Ga do strongly. Plane-wave PAW DFT on slabs in the DFT code, with no zero-point terms. A learned potential proposed the structures, r²SCAN+rVV10 converged them, and any other method is a single point on those. This sort missed our check against the temperatures at which chlorosilanes begin to exchange Cl for F on fluoride powders, which tests only an order. Over 14 cases, the path's highest point over the free reagent in r²SCAN+rVV10 put 16 of 22 like pairs (73%) in the measured order, where the mark was 75% and chance gives 50%. No other reagent or sort of surface was tested. Si(CH₃)₄, which doesn't react, lay above SiCl₄ on 5 of the 5 fluorides that have both values, where the mark was 5 of 6. No single step's measured barrier was found. RPBE has no dispersion term, so can put a state that dispersion binds, as it does a large adsorbed molecule, far too high. The methods' agreement is therefore also counted without it. A search with twice the effort and another seed led DFT to a highest saddle or a product over 0.1 eV lower in 8 of 28 repeated cases (by up to 1.19 eV), and to another sort of outcome in 3. On bare oxides alone, it found a lower one in 4 of 7. "], "members": [{"member": "β-ZrF₄(-111)", "note": "F* + HCOOH → HCOO* + HF. The surface after is in the lowest form that was found with the ligand on that atom, and not the path's own. Its own record lists a doubt.", "r²SCAN+rVV10": 0.0, "rev-vdW-DF2": 0.13, "RPBE": 0.67, "HSE06-D3(BJ)": 0.05, "ωB97M-V": -0.03}, {"member": "β-ZrF₄(100)", "note": "F* + HCOOH → HCOO* + HF. The surface after is in the lowest form that was found with the ligand on that atom, and not the path's own. Its own record lists a doubt.", "r²SCAN+rVV10": -0.51, "rev-vdW-DF2": -0.33, "RPBE": 0.3, "HSE06-D3(BJ)": -0.47, "ωB97M-V": -0.54}], "agreement": {"margin": 0.03, "all methods but RPBE": {"on_each_member's_sign": {"agree": 1, "disagree": 0, "too_close_to_tell": 1}, "on_each_pair's_order": {"agree": 1, "disagree": 0}}, "all methods": {"on_each_member's_sign": {"agree": 0, "disagree": 1, "too_close_to_tell": 1}, "on_each_pair's_order": {"agree": 1, "disagree": 0}}, "rev-vdW-DF2 against r²SCAN+rVV10": {"on_each_member's_sign": {"agree": 1, "disagree": 0, "too_close_to_tell": 1}, "on_each_pair's_order": {"agree": 1, "disagree": 0}, "mean_difference": 0.155, "mean_absolute_difference_as_percent_of_the_mean_size": 60.8, "mean_absolute_difference_in_changes_between_members_as_percent_of_their_mean_size": 9.8}, "HSE06-D3(BJ) against r²SCAN+rVV10": {"on_each_member's_sign": {"agree": 1, "disagree": 0, "too_close_to_tell": 1}, "on_each_pair's_order": {"agree": 1, "disagree": 0}, "mean_difference": 0.045, "mean_absolute_difference_as_percent_of_the_mean_size": 17.6, "mean_absolute_difference_in_changes_between_members_as_percent_of_their_mean_size": 2.0}, "ωB97M-V against r²SCAN+rVV10": {"on_each_member's_sign": {"agree": 1, "disagree": 0, "too_close_to_tell": 1}, "on_each_pair's_order": {"agree": 1, "disagree": 0}, "mean_difference": -0.03, "mean_absolute_difference_as_percent_of_the_mean_size": 11.8, "mean_absolute_difference_in_changes_between_members_as_percent_of_their_mean_size": 0.0}, "RPBE against r²SCAN+rVV10": {"on_each_member's_sign": {"agree": 0, "disagree": 1, "too_close_to_tell": 1}, "on_each_pair's_order": {"agree": 1, "disagree": 0}, "mean_difference": 0.74, "mean_absolute_difference_as_percent_of_the_mean_size": 290.2, "mean_absolute_difference_in_changes_between_members_as_percent_of_their_mean_size": 27.5}}}]}